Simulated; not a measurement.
{"formula": "Mg2V2O7", "space_group": "C2/m", "property": "large polarons", "method": {"name": "r²SCAN, by Fröhlich's model and Feynman's solution of it, from the band masses, the Born charges and the vibrations at Γ", "program": "dft", "known_error": "In our tests on six simple semiconductors and halides, the electrons' coupling lay within 20% of the value that follows from measurements in five (listed by Devreese, arXiv:cond-mat/0004497) and was half of it in CuCl (whose measured phonon we took from memory), and holes, edges of d or f bands and compounds of Pb, Bi or Po weren't tested."}, "notes": ["Masses are in electron masses, at the polar phonons' energy from each band edge, and α is the Fröhlich coupling. The model leaves out short-range forces, which can trap a carrier whatever its α.", "Here k is in the reciprocal vectors of the cell that is given.", "The remaining notes are on the crystal's structure and ground state.", "In our tests on thirteen oxides of pentavalent V, the gap in r²SCAN was from 13% narrower than the measured one to 30% wider, and more often wider."], "caution": "Some of these results are doubtful; see the notes after them.", "values": {"electron_frohlich_coupling": null, "electron_polaron_binding_meV": null, "electron_polaron_mass_m_e": null, "hole_frohlich_coupling": 5.73, "hole_polaron_binding_meV": null, "hole_polaron_mass_m_e": null, "mean_longitudinal_polar_phonon_meV": 61}, "structure": {"cell": {"a": 6.379, "b": 8.611, "c": 4.94, "beta": 102.49}, "sites": [["Mg", "4g", 0, 0.315, 0], ["V", "4i", 0.2449, 0, 0.3963], ["O", "2c", 0, 0, 0.5], ["O", "4i", 0.4184, 0, 0.7222], ["O", "8j", 0.2302, 0.165, 0.2063]], "relaxed_in": "r²SCAN", "starting_structure": "a calculated one from the Alexandria database"}, "ground_state": {"method": "r²SCAN", "program": "dft", "energy_above_hull_meV_per_atom": 14, "magnetic_order": "none"}, "notes_on_the_results": {"notes": ["ε∞ is 4.05 and ε₀ is 40.5, and 1/ε∞ − 1/ε₀, as a mean over directions, is 0.206. The longitudinal polar modes that screen most lie between 17 and 125 meV. One mean stands for them only roughly.", "Electrons, at the zone-boundary point k = (0.5, 0.5, 0): the conductivity mass is 2.6, and α uses ⟨√m⟩² = 4.3. Summed over the polar modes, α is 6.81, and with a mean phonon of 60 meV the length √(ħ/2mω) is 3.8 Å. The polaron is bound by 469 meV, and its mass is 490. With the band's anisotropy, the coupling is taken to add to the polaron's mass as α = 11.03 would in a round band. By direction and band, the masses run from about 0.98 to 24 or more, so one mass stands for them only roughly. The polaron's binding and mass are unsure, since so strongly coupled a carrier may well trap itself and hop, which a large polaron's model doesn't describe. None of these numbers for the electrons counts as a value, since in r²SCAN another valley at the zone-boundary point k = (0, 1, 0), or a flat stretch of the band, lies within 0.05 eV of their edge, and the model leaves that out.", "Holes, at Γ: the conductivity mass is 2.6, and α uses ⟨√m⟩² = 3.0. Summed over the polar modes, α is 5.73, and with a mean phonon of 60 meV the length √(ħ/2mω) is 4.6 Å. The polaron is bound by 382 meV, and its mass is 44. With the band's anisotropy, the coupling is taken to add to the polaron's mass as α = 7.23 would in a round band. By direction and band, the masses run from about 1.1 to 6.9 or more, so one mass stands for them only roughly. The polaron's binding and mass count as no value, since so strongly coupled a carrier may well trap itself and hop, which a large polaron's model doesn't describe.", "The remaining notes are on the crystal's structure and ground state.", "The crystal lies 14 meV per atom above another structure of this formula, a measured one (COD 9009746) in space group P2_1/c."]}, "run_times": {"this_property": ["r²SCAN DFPT Γ-point phonons, permittivity and Born charges with their ground state (11 atoms, 80 k-points, further k-points of its own for the field's response): 19 s on 16 vCPUs (AMD EPYC).", "r²SCAN DFPT Γ-point phonons with their ground state (11 atoms, 288 k-points): 35 s on 16 vCPUs (AMD EPYC).", "r²SCAN single point with band energies (11 atoms, 80 k-points, bands at 189 k-points): 8 s on 16 vCPUs (AMD EPYC).", "r²SCAN single point with band energies, 4 runs (11 atoms, 80 k-points): from 5 s (bands at 6 k-points) to 12 s (bands at 105 k-points) on 4 vCPUs (AMD EPYC), summing to 30 s.", "Together these used 19 vCPU-minutes."]}}